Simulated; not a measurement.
{"formula": "La5Ge2Te2", "space_group": "Cmce", "property": "relaxed structure and formation energy", "method": {"name": "r²SCAN+rVV10", "program": "dft"}, "notes": ["A learned potential took the relaxation's first steps, and DFT finished it. No distortion of lower symmetry was looked for, except any that an order of spins or orbitals brings, so the crystal may be unstable against one.", "The values with spin–orbit coupling rest on a further run, with no atom moved. All the others leave it out.", "The hull is built from a list of measured and predicted phases of these elements, in the same method. Most of those were relaxed by a learned potential and then loosely by DFT, which in a few left the potential's cell as it was.", "The states at the Fermi level are averaged over about 0.1 eV.", "A label such as La1 counts that element's sites, in the structure's order.", "The formation energy is relative to double hcp La, diamond Ge and trigonal Te.", "Our list of phases has no other structure of this formula, so none was compared."], "values": {"formation_energy_eV_per_atom": -1.301, "energy_above_hull_meV_per_atom": 58, "cohesive_energy_eV_per_atom": 5.11, "band_gap_eV": 0.0, "states_at_fermi_level_per_eV_per_atom": 0.82, "unenhanced_sommerfeld_coefficient_mJ_per_K2_per_mol_of_atoms": 1.94, "density_g_per_cm3": 6.53, "volume_Å3_per_atom": 30.94, "magnetic_order": "none", "formation_energy_with_spin_orbit_eV_per_atom": -1.3, "band_gap_with_spin_orbit_eV": 0.0, "states_at_fermi_level_with_spin_orbit_per_eV_per_atom": 0.82, "dimensions_of_bonding": 3, "is_polar": false, "nearest_neighbours_Å": {"La–Ge": 3.07, "La–Te": 3.25}, "neighbours": {"La1": "4 Ge (2 at 3.19 and 2 at 3.23 Å), 2 Te at 3.25 Å and 8 La (4 at 3.71 and 4 at 3.74 Å)", "La2": "3 Ge (1 at 3.07 and 2 at 3.25 Å), 3 Te (2 at 3.34 and 1 at 3.37 Å) and 3 La (1 at 3.71, 1 at 3.74 and 1 at 3.81 Å)", "Ge": "8 La at 3.07 to 3.25 Å", "Te": "7 La (1 at 3.25, 4 at 3.34 and 2 at 3.37 Å)"}, "shortest_distances_of_other_pairs_Å": {"Ge–Ge": 3.37}, "lowest_mixture_of_other_formulas": [{"formula": "La3GeTe2", "space_group": "Fddd", "share_of_atoms": 0.667, "formation_energy_eV_per_atom": -1.658, "structure_is_from": "Alexandria"}, {"formula": "La4Ge3", "space_group": "I-43d", "share_of_atoms": 0.259, "formation_energy_eV_per_atom": -0.979, "structure_is_by_analogy": true}, {"formula": "La", "share_of_atoms": 0.074}], "energy_above_that_mixture_meV_per_atom": 58}, "structure": {"cell": {"a": 16.033, "b": 8.297, "c": 8.374}, "sites": [["La", "4a", 0, 0, 0], ["La", "16g", 0.1263, 0.1624, 0.339], ["Ge", "8f", 0, 0.1437, 0.6421], ["Te", "8d", 0.2028, 0, 0]], "relaxed_in": "r²SCAN+rVV10", "before_relaxation": {"source": "a calculated one from the Alexandria database", "space_group": "Cmce", "cell": {"a": 16.097, "b": 8.313, "c": 8.378}, "sites": [["La", "4a", 0, 0, 0], ["La", "16g", 0.1271, 0.1646, 0.3365], ["Ge", "8f", 0, 0.1392, 0.6379], ["Te", "8d", 0.2029, 0, 0]]}}, "notes_on_the_results": {"notes": ["Through its 2 Te, La1 shares corners with 12 La (La–Te–La 68 to 145°). Through its 3 Te, La2 shares edges with 2 La, and corners with 14 La (La–Te–La 68 to 145°). That count leaves out Ge.", "The relaxed crystal is itself among the listed phases, one from Alexandria.", "No lower state came from starting with parallel or opposed spins. The relaxation ended with a net 0.48 μB in its cell of 18 atoms, which counts as only a trace, so the final run had no spin."], "on_the_method": {"known_error": "On compounds with a large volume per atom in our tests, it missed measured formation enthalpies by 0.06 eV per atom and volumes by 1.7% on average. Its competing phases and elements may have used any of our builds. Put on one zero, their energies agreed within 0.13 meV per atom in nine of ten, but about one magnetic run in fifty ended in another state."}}, "run_times": {"relaxation_and_ground_state": ["The learned potential PET-MAD, first guess at the structure, which DFT may not use (18 atoms): 10 s on 4 vCPUs (AMD EPYC).", "r²SCAN+rVV10 single point (18 atoms, 16 k-points, spin-polarised): 44 s on 4 vCPUs (Intel Xeon).", "r²SCAN+rVV10 single point, 8 runs: from 7 s (18 atoms, 72 k-points, light settings) to 51 s (36 atoms, 36 k-points, spin-polarised, light settings) on 16 vCPUs, summing to 3.8 min.", "r²SCAN+rVV10 relaxation, 2 runs (18 atoms, 90 k-points, spin-polarised, 6 steps): 1.9 to 2.7 min each on 16 vCPUs (AMD EPYC).", "r²SCAN+rVV10 single point with band energies (18 atoms, 90 k-points, bands at 83 k-points): 37 s on 16 vCPUs (AMD EPYC).", "r²SCAN+rVV10 single point with density of states (18 atoms, 36 k-points, 288-point k-mesh for the density of states): 19 s on 16 vCPUs (AMD EPYC).", "r²SCAN+rVV10+SOC single point with density of states (18 atoms, 36 k-points, 288-point k-mesh for the density of states): 79 s on 16 vCPUs (AMD EPYC).", "Together these used 2.9 vCPU-hours."]}}